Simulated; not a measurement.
{"formula": "MnSb2O4", "space_group": "P4_2/mbc", "property": "magnetic ground state among collinear orders", "method": {"name": "r²SCAN+U (U = 1.7 eV on Mn)", "program": "dft", "known_error": "On oxides and halides with a U in our tests, it told rightly whether a magnet has a net moment or is an antiferromagnet in 158 of 184, missed measured ordered moments by 0.3 μB on average, and gave an order to 10 of 11 that really have none. Its competing phases and elements may have used one too. Put on one zero, their energies agreed within 0.13 meV per atom in nine of ten, but about one magnetic run in fifty ended in another state."}, "notes": ["The moments are spins alone, and a site's is that within a sphere whose radius is about 0.4 of its atom's shortest bond.", "The values with spin–orbit coupling rest on a further run, with no atom moved and the spins started along c. All the others leave it out.", "In our tests on oxides of divalent Mn or Ni, the gap in r²SCAN with a U was mostly too narrow, by up to 1.8 eV."], "caution": "Some of these results are doubtful; see the notes after them.", "structure": {"cell": {"a": 8.763, "c": 6.007}, "sites": [["Mn", "4d", 0, 0.5, 0.25], ["Sb", "8h", 0.1676, 0.18, 0], ["O", "8g", 0.18, 0.68, 0.25], ["O", "8h", 0.1438, 0.3999, 0]], "relaxed_in": "r²SCAN+U (U = 1.7 eV on Mn)", "starting_structure": "a calculated one from the Materials Project"}, "values": {"magnetic_order": "antiferromagnetic", "kind_of_order_is_decided_in_this_method": true, "net_moment_μB_per_formula_unit": 0.0, "site_moments_μB": {"Mn": [4.21, -4.21]}, "with_spin_orbit": {"sizes_of_spin_moments_μB": {"Mn": 4.21}}, "without_it_on_the_same_k_points": {"sizes_of_spin_moments_μB": {"Mn": 4.21}}, "list_of_orders": [{"order": "the ground state's order (spins opposed in all of the Mn–Mn pairs at 3.02 Å and none at 6.19 Å)", "energy_meV_per_magnetic_atom": -24}, {"order": "spins opposed in all of the Mn–Mn pairs at 3.02 Å and half at 6.19 Å", "energy_meV_per_magnetic_atom": -22}, {"order": "spins opposed in all of the Mn–Mn pairs at 3.02 Å and all at 6.19 Å", "energy_meV_per_magnetic_atom": -19.2}, {"order": "spins opposed in half of the Mn–Mn pairs at 3.02 Å and all at 6.19 Å", "energy_meV_per_magnetic_atom": -13.8}, {"order": "parallel spins", "energy_meV_per_magnetic_atom": 0}]}, "measured": ["The measured magnetic order is antiferromagnetic, in an A-type pattern, at 5 K, by neutron diffraction, on a powder (Cumby et al., Journal of Materials Chemistry C, 2016).", "The measured ordered moment of its Mn atoms is 4.32 μB, at 5 K, by neutron diffraction, on a powder (Cumby et al., Journal of Materials Chemistry C, 2016).", "A real order can be non-collinear, or repeat over a longer distance than any of the few arrangements that are calculated.", "An ordered moment that is measured by neutrons includes the orbital part, and in an antiferromagnet is lowered by zero-point fluctuations of the spins, while a calculated one is the spin within a sphere."], "ground_state": {"method": "r²SCAN+U", "program": "dft", "energy_above_hull_meV_per_atom": 0}, "notes_on_the_results": {"notes": ["By their coarse meshes of k-points, the list's energies can be several meV off.", "Spins are opposed in all of the Mn–Mn pairs at 3.00 Å. The spins form alternating (001) layers, 3.0 Å apart.", "This is the lowest state found from ten collinear starts. The list's distances and energies, per Mn, are from rougher runs with fewer k-points, on the structure relaxed from parallel spins. With the two compared states relaxed and with the full k-points, this state lies 26 meV per Mn below parallel spins. The list leaves out further states, from −13.5 up."]}}